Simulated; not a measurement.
{"formula": "Na2MnO2", "space_group": "C2/c", "property": "magnetic ground state among collinear orders", "method": {"name": "r²SCAN+U (U = 1.7 eV on Mn)", "program": "dft", "known_error": "On oxides and halides with a U in our tests, it told rightly whether a magnet has a net moment or is an antiferromagnet in 158 of 184, missed measured ordered moments by 0.3 μB on average, and gave an order to 10 of 11 that really have none. Its competing phases and elements may have used any of our builds. Put on one zero, their energies agreed within 0.13 meV per atom in nine of ten, but about one magnetic run in fifty ended in another state."}, "notes": ["The moments are spins alone, and a site's is that within a sphere whose radius is about 0.4 of its atom's shortest bond.", "A label such as Mn1 counts that element's sites, in the structure's order.", "In our tests on oxides of divalent Mn or Ni, the gap in r²SCAN with a U was mostly too narrow, by up to 1.8 eV."], "caution": "Some of these results are doubtful; see the notes after them.", "structure": {"cell": {"a": 12.446, "b": 11.942, "c": 6.082, "beta": 118.1}, "sites": [["Na", "4e", 0, 0.0621, 0.25], ["Na", "4e", 0, 0.8049, 0.25], ["Na", "8f", 0.1037, 0.4263, 0.7281], ["Na", "8f", 0.1987, 0.2045, 0.2605], ["Mn", "4e", 0, 0.3191, 0.25], ["Mn", "8f", 0.2114, 0.0789, 0.743], ["O", "8f", 0.1021, 0.3855, 0.0981], ["O", "8f", 0.1138, 0.2142, 0.533], ["O", "8f", 0.1615, 0.0574, 0.0146]], "relaxed_in": "r²SCAN+U (U = 1.7 eV on Mn)", "starting_structure": "a calculated one from the Materials Project"}, "values": {"magnetic_order": "antiferromagnetic", "kind_of_order_is_decided_in_this_method": true, "net_moment_μB_per_formula_unit": 0.0, "site_moments_μB": {"Mn1": [3.95, -3.95], "Mn2": [3.95, -3.95]}, "list_of_orders": [{"order": "the ground state's order (spins opposed in all of the Mn2–Mn2 pairs at 3.60 Å, all of the Mn1–Mn2 pairs at 3.79 Å, all at 4.10 Å and all of the Mn1–Mn1 pairs at 5.28 Å)", "energy_meV_per_magnetic_atom": -71}, {"order": "spins opposed in half of the Mn2–Mn2 pairs at 3.60 Å, all of the Mn1–Mn2 pairs at 3.79 Å, all at 4.10 Å and half of the Mn1–Mn1 pairs at 5.28 Å", "energy_meV_per_magnetic_atom": -57}, {"order": "spins opposed in all of the Mn2–Mn2 pairs at 3.60 Å, none of the Mn1–Mn2 pairs at 3.79 Å, all at 4.10 Å and all of the Mn1–Mn1 pairs at 5.28 Å", "energy_meV_per_magnetic_atom": -55}, {"order": "parallel spins", "energy_meV_per_magnetic_atom": 0}]}, "ground_state": {"method": "r²SCAN+U", "program": "dft", "energy_above_hull_meV_per_atom": 0}, "notes_on_the_results": {"notes": ["By their coarse meshes of k-points, the list's energies can be several meV off.", "Spins are opposed in all of the Mn2–Mn2 pairs at 3.58 Å and in all of the Mn1–Mn2 pairs at 3.77 Å. The pairs that O bridges at over 140° are Mn–O–Mn at 4.09 Å (165°), all opposed.", "This is the lowest state found from 19 collinear starts. The list's distances and energies, per Mn, are from rougher runs with fewer k-points, on the structure relaxed from parallel spins. With the two compared states relaxed and with the full k-points, this state lies 74 meV per Mn below parallel spins. The list leaves out further states, from −51 up."]}}